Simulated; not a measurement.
{"formula": "CsYCdSe3", "space_group": "Cmcm", "property": "relaxed structure and ground state", "method": {"name": "PBEsol", "program": "VASP 6.6.1", "in_general": "The crystal is relaxed with density functional theory in VASP, a plane-wave PAW code, using PBEsol, a GGA functional, with spin. DFT starts from a learned potential's guess (PET-MAD or PET-OMat) where that lies near the starting structure, and from the starting structure too where the guess goes far. A few collinear magnetic orders are tried wherever a moment survives, and the relaxation keeps the starting symmetry unless such an order lowers it. All this is at 0 K, for perfectly ordered crystals, without zero-point energy, spin–orbit coupling, a Hubbard U or long-range dispersion forces. VASP gives the energies, forces and stresses, and our own optimiser moves the atoms and the cell, with the stress corrected for the finite cutoff."}, "structure": {"cell": {"a": 4.218, "b": 15.81, "c": 10.973}, "sites": [["Cs", "4c", 0, 0.2548, 0.25], ["Y", "4a", 0, 0, 0], ["Cd", "4c", 0, 0.5395, 0.25], ["Se", "4c", 0, 0.9374, 0.25], ["Se", "8f", 0, 0.3798, 0.545]], "relaxed_in": "PBEsol", "starting_structure": "a measured one from the Crystallography Open Database", "before_relaxation": {"space_group": "Cmcm", "cell": {"a": 4.239, "b": 15.819, "c": 11.064}, "sites": [["Cs", "4c", 0, 0.2576, 0.25], ["Y", "4a", 0, 0, 0], ["Cd", "4c", 0, 0.5423, 0.25], ["Se", "4c", 0, 0.9408, 0.25], ["Se", "8f", 0, 0.3796, 0.5451]]}}, "values": {"volume_Å3_per_atom": 30.49, "density_g_per_cm3": 5.18, "formation_energy_eV_per_atom": -1.375, "band_gap_eV": 2.08, "least_direct_gap_eV": 2.08, "magnetic_order": "none"}, "measured": ["Measured at 153 K: a = 4.239 Å, b = 15.819 Å and c = 11.064 Å (Mitchell et al., Inorganic Chemistry, 2003; COD 4313788). The relaxed volume is 1.4% smaller. In the measured cell, the relaxed fractional coordinates put every atom within 0.06 Å of its measured place."], "notes_on_the_results": {"notes": ["Relaxed CsYCdSe₃: space group Cmcm, 12 atoms in the primitive cell, 30.49 Å³ per atom, 5.18 g/cm³", "Neighbours: Cs has 8 Se (2 at 3.58, 4 at 3.75 and 2 at 3.79 Å). Y has 6 Se (4 at 2.88 and 2 at 2.92 Å) [YSe₆ octahedron, angles 86 to 94°]. Cd has 4 Se (2 at 2.59 and 2 at 2.66 Å) [CdSe₄ tetrahedron, angles 105 to 121°]. Se1 has 2 Cd at 2.66 Å, 2 Y at 2.92 Å and 2 Cs at 3.58 Å. Se2 has 1 Cd at 2.59 Å, 2 Y at 2.88 Å and 3 Cs (2 at 3.75 and 1 at 3.79 Å). The shortest Y–Cd distance is 3.52 Å.", "Formation energy: −1.375 eV per atom, from bcc Cs (space group Im-3m), hcp Y (space group P6_3/mmc), hcp Cd (space group P6_3/mmc) and trigonal Se (space group P3_121).", "Magnetism: no moments survive from a start with parallel spins.", "Band gap (PBEsol): 2.08 eV, direct, at Γ."]}, "run_times": {"this_calculation": ["VASP, PBEsol single point, 2 runs (12 atoms): 89 s (81 k-points) and 1.8 min (20 k-points, spin-polarised, light settings) on 16 vCPUs (AMD EPYC).", "The learned potential PET-OMat, finite-difference Hessian to precondition DFT's relaxation (12 atoms): 14 s on 4 vCPUs (Intel Xeon).", "VASP, PBEsol relaxation (12 atoms, 20 k-points, 3 steps): 1.9 min on 16 vCPUs (AMD EPYC).", "VASP, PBEsol single point with band energies (12 atoms, 48 k-points, bands at 53 k-points): 2.6 min on 16 vCPUs (AMD EPYC).", "Together these used 2.1 vCPU-hours."]}}